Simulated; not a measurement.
{"formula": "Cs5LiSb2", "space_group": "P6_3/mmc", "property": "relaxed structure and formation energy", "method": {"name": "r²SCAN+rVV10", "program": "dft"}, "notes": ["A learned potential took the relaxation's first steps, and DFT finished it. No distortion of lower symmetry was looked for, except any that an order of spins or orbitals brings, so the crystal may be unstable against one.", "The values with spin–orbit coupling rest on a further run, with no atom moved. All the others leave it out.", "The hull is built from a list of measured and predicted phases of these elements, in the same method. Most of those were relaxed by a learned potential and then loosely by DFT, which in a few left the potential's cell as it was.", "A label such as Cs1 counts that element's sites, in the structure's order.", "The formation energy is relative to bcc Cs, bcc Li and rhombohedral Sb.", "Our list of phases has no other structure of this formula, so none was compared.", "Without spin–orbit coupling, a narrow gap in r²SCAN+rVV10 of a compound of Sb, Te, Hg or Tl can be too wide as well as too narrow."], "caution": "Some of these results are doubtful; see the notes after them.", "structure": {"cell": {"a": 6.551, "c": 21.31}, "sites": [["Cs", "2c", "1/3", "2/3", 0.25], ["Cs", "4e", 0, 0, 0.1384], ["Cs", "4f", "1/3", "2/3", 0.0532], ["Li", "2d", "1/3", "2/3", 0.75], ["Sb", "4f", "1/3", "2/3", 0.627]], "relaxed_in": "r²SCAN+rVV10", "before_relaxation": {"source": "a calculated one from the Alexandria database", "space_group": "P6_3/mmc", "cell": {"a": 6.671, "c": 21.861}, "sites": [["Cs", "2c", "1/3", "2/3", 0.25], ["Cs", "4e", 0, 0, 0.1395], ["Cs", "4f", "1/3", "2/3", 0.0512], ["Li", "2d", "1/3", "2/3", 0.75], ["Sb", "4f", "1/3", "2/3", 0.6276]]}}, "values": {"formation_energy_eV_per_atom": -0.579, "energy_above_hull_meV_per_atom": 31, "cohesive_energy_eV_per_atom": 1.97, "band_gap_eV": 0.55, "gap_is_direct": false, "least_direct_gap_eV": 0.88, "density_g_per_cm3": 3.84, "volume_Å3_per_atom": 49.51, "magnetic_order": "none", "formation_energy_with_spin_orbit_eV_per_atom": -0.581, "band_gap_with_spin_orbit_eV": 0.47, "least_direct_gap_with_spin_orbit_eV": 0.74, "dimensions_of_bonding": 3, "is_polar": false, "nearest_neighbours_Å": {"Li–Sb": 2.62, "Cs–Li": 3.78, "Cs–Sb": 3.79}, "neighbours": {"Cs1": "3 Li at 3.78 Å and 8 Cs (2 at 4.19 and 6 at 4.47 Å)", "Cs2": "3 Sb at 3.79 Å, 7 Cs (3 at 4.20, 3 at 4.47 and 1 at 4.76 Å) and 3 Li at 4.47 Å", "Cs3": "4 Sb (1 at 3.84 and 3 at 4.10 Å) and 7 Cs (1 at 4.19, 3 at 4.20 and 3 at 4.41 Å)", "Li": "2 Sb at 2.62 Å (180° apart) and 9 Cs (3 at 3.78 and 6 at 4.47 Å)", "Sb": "1 Li at 2.62 Å and 7 Cs (3 at 3.79, 1 at 3.84 and 3 at 4.10 Å) [3 more Cs at 4.60 Å]"}, "lowest_mixture_of_other_formulas": [{"formula": "Cs3Sb", "space_group": "Pmmn", "share_of_atoms": 0.75, "formation_energy_eV_per_atom": -0.578, "structure_is_from": "our own calculations"}, {"formula": "CsLi2Sb", "space_group": "Pmmn", "share_of_atoms": 0.25, "formation_energy_eV_per_atom": -0.703, "structure_is_from": "OQMD"}], "energy_above_that_mixture_meV_per_atom": 31}, "notes_on_the_results": {"notes": ["With a gap as narrow as this crystal's, r²SCAN+rVV10 can put the wrong valley lowest, as it does in Ge.", "The relaxed crystal is itself among the listed phases, one from Alexandria.", "No moments survive from a start with parallel spins.", "The band gap is indirect, from M to Γ. The least direct gap lies at Γ."], "on_the_method": {"known_error": "On compounds with a large volume per atom in our tests, it missed measured formation enthalpies by 0.06 eV per atom and volumes by 1.7% on average. Its competing phases and elements may have used any of our builds. Put on one zero, their energies agreed within 0.13 meV per atom in nine of ten, but about one magnetic run in fifty ended in another state."}}, "run_times": {"relaxation_and_ground_state": ["The learned potential PET-MAD, first guess at the structure, which DFT may not use (16 atoms): 13 s on 4 vCPUs (Intel Xeon).", "r²SCAN+rVV10 single point, 2 runs (16 atoms, 32 k-points): 24 s and 59 s (spin-polarised) on 4 vCPUs (Intel Xeon).", "r²SCAN+rVV10 relaxation, 2 runs (16 atoms): 16 s (72 k-points, 2 steps) and 30 s (50 k-points, 7 steps) on 16 vCPUs (Intel Xeon).", "r²SCAN+rVV10 single point with band energies, 2 runs (16 atoms, 50 k-points): 19 s (bands at 16 k-points) and 23 s (bands at 38 k-points) on 16 vCPUs (Intel Xeon).", "r²SCAN+rVV10+SOC single point with band energies (16 atoms, 32 k-points, bands at 9 k-points): 26 s on 16 vCPUs (Intel Xeon).", "Together these used 37 vCPU-minutes."]}}